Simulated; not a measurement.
{"reaction": "Mn(iPr-amd)2 + H2O → Mn(OH)(iPr-amd) + HiPr-amd", "what": "Exchange of iPr-amd in bis(N,N'-diisopropylacetamidinato)manganese with H2O, in the gas", "ligands": {"iPr-amd": "N,N'-diisopropylacetamidinato", "OH": "hydroxo"}, "about": "Each species is calculated as one uncharged molecule in vacuum, in its lowest form found, whatever its form in a real solid, liquid or vapour. Molecules are chosen to fill series, and some have never been made.", "series": ["Exchange of iPr-amd in M(iPr-amd)2 with H2O, in the gas", "Exchange of X in MnX2 with H2O, in the gas", "Exchange of iPr-amd in Mn(iPr-amd)2 with a co-reactant, in the gas"], "method": {"program": "The DFT code, in Gaussian basis sets, with all electrons and scalar relativity (X2C).", "structures": "Shapes, conformers and spins were searched with the learned potential OrbMol-v2. The lowest few of each spin were then relaxed in PBE0-D3(BJ), which also gave the harmonic vibrations. That used x2c-TZVPPall on C and H, and the energies' basis on other atoms.", "energies": "Single points on those structures, each with a search for lower electronic states, in x2c-TZVPPall (quadruple zeta from K on) with added diffuse functions, and with no counterpoise correction. Open shells are unrestricted, and so is a singlet where that lowers it. Each species has the spin that is lowest in ωB97M-V, which is the main method. ωB97M(2) is a double hybrid. Its second-order term can fail badly for a partly filled d shell, above all in the first row.", "thermal_terms": "An ideal gas at 1 bar, of rigid rotors with PBE0-D3(BJ)'s unscaled harmonic vibrations. The entropy of modes under about 100 cm⁻¹ is damped by Grimme's formula. Only one conformer counts, so entropies and free energies of floppy molecules are rough. All the methods share these terms, and the spin–orbit shift.", "charges_and_bond_orders": "Intrinsic charges and spin populations come from the DFT code's own form of intrinsic atomic orbitals, and bond orders are Wiberg–Mayer indices in similar orbitals.", "spin_orbit_coupling": "Only degenerate radicals' first-order lowering is counted, from their PBE0 orbitals, or for a free atom from the DFT code's built-in PBE atom."}, "check_against_measurements": "This reaction counts as unchecked, as the check had too few cases like it. On 30 measured exchange enthalpies (nearly all the mean, per ligand, of replacing all of a centre's halides, methyls or hydrides with HF or water), ωB97M-V is off by a mean of 5 kJ/mol (11%), and passes the marks that were set beforehand.", "check_of_the_search": "Of 139 random reactions that were searched again, with 2.5 times the effort and other random starts, 0 of 263 species and 2 of 32 saddles came out over 4 kJ/mol lower. The largest fall in a barrier was 41 kJ/mol (13%). The reaction enthalpies moved by a mean of 0.1 kJ/mol (0.04%). That leaves out 1 whose repeat hadn't ended.", "products_less_reactants": {"enthalpy_at_298_K_kJ_per_mol": {"ωB97M-V": 53.7, "PBE0-D3(BJ)": 53.6, "r²SCAN-D4": 48.2, "ωB97M(2)": 56.4}, "agreement": "The 4 values agree on its sign. They span 8 kJ/mol, or 15% of ωB97M-V's.", "its_parts_kJ_per_mol": {"ωB97M-V electronic energy": 51.3, "spin–orbit shift": 0.0, "PBE0-D3(BJ) zero-point energy": 6.9, "heating to 298 K": -4.5}, "PBE0-D3(BJ)_entropy_at_298_K_J_per_mol_K": 53, "ωB97M-V_Gibbs_energy_at_1_bar_kJ_per_mol": {"298 K": 38, "500 K": 25, "700 K": 11}, "D3(BJ)_dispersion's_part_of_PBE0's_value_kJ_per_mol": 20.2}, "barrier": {"path": "One step, in the reactant's spin, in which one molecule of the co-reactant binds to the centre, and passes a hydrogen to the leaving ligand's donor atom. No other mechanism was searched, and one may be faster. Any complex of the two reactants isn't calculated here. Where a Lewis acid meets a base such as NH3 or H2O, the barrier from their complex can be higher by 100 kJ/mol or more.", "no_result": "In 32 tries the learned potential OrbMol-v2 found no saddle point that joins these reactants and products. That doesn't show that there is none."}, "species": [{"species": "Mn(iPr-amd)2", "name": "bis(N,N'-diisopropylacetamidinato)manganese", "formula": "C16H34MnN4", "spin": "sextet", "⟨S²⟩_in_ωB97M-V": 8.756, "spins_tried": ["doublet", "quartet", "sextet"], "starts_relaxed": {"by the learned potential": 66, "by DFT, until clearly higher": 6}, "in_PBE0-D3(BJ)": {"bonds_to_the_centre": [{"ligand": "iPr-amd", "count": 2, "binds": "by 2 of its 2 possible donor atoms", "distances_Å": {"Mn–N": [2.1, 2.104]}, "sum_of_those_bonds'_orders": 0.63, "ligand's_intrinsic_charge_e": -0.64}], "angles_degrees": {"N–Mn–N": [64, 135, 136, 137]}, "centre's_charge_e": {"intrinsic": 1.28, "Bader": 1.4}, "centre's_intrinsic_spin_population": 4.76, "dipole_moment_D": 0.08, "highest_filled_level_eV": -5.29, "orbital_gap_eV": 4.93, "zero_point_energy_kJ_per_mol": 1278.8, "entropy_at_298_K_J_per_mol_K": 781, "strongest_harmonic_infrared_bands_[cm⁻¹,km/mol]": [[1359, 172], [1461, 206], [1568, 1276], [3039, 192], [3117, 317]], "atoms_Å": "Mn 0.000 0.000 0.000; C 0.797 -0.496 -3.965; C -0.463 0.098 -3.342; C -0.410 1.617 -3.371; N -0.618 -0.337 -1.979; C -1.307 -1.411 -1.622; C -2.096 -2.227 -2.603; N -1.230 -1.676 -0.325; C -1.979 -2.706 0.348; C -1.252 -3.068 1.632; C -3.405 -2.256 0.643; H 1.673 -0.190 -3.389; H 0.761 -1.587 -3.959; H 0.928 -0.162 -4.997; H -1.324 -0.218 -3.946; H 0.430 1.973 -2.769; H -0.284 1.992 -4.389; H -1.325 2.042 -2.954; H -1.472 -2.518 -3.449; H -2.924 -1.635 -2.999; H -2.507 -3.125 -2.149; H -2.026 -3.615 -0.269; H -1.179 -2.191 2.281; H -1.779 -3.853 2.177; H -0.239 -3.412 1.417; H -3.965 -3.029 1.175; H -3.388 -1.355 1.261; H -3.941 -2.019 -0.278; C -0.541 4.006 0.860; C -0.806 2.780 1.727; C -2.273 2.387 1.669; N -0.016 1.654 1.302; C 1.259 1.466 1.611; C 2.036 2.337 2.554; N 1.800 0.425 0.994; C 3.137 -0.047 1.243; C 3.715 -0.597 -0.051; C 3.145 -1.114 2.333; H -1.159 4.853 1.168; H 0.506 4.308 0.917; H -0.766 3.775 -0.184; H -0.578 3.041 2.771; H -2.466 1.524 2.309; H -2.916 3.209 1.989; H -2.547 2.116 0.646; H 2.517 1.734 3.325; H 2.826 2.862 2.012; H 1.405 3.078 3.036; H 3.781 0.780 1.571; H 3.093 -1.419 -0.417; H 4.728 -0.976 0.096; H 3.738 0.175 -0.821; H 2.519 -1.957 2.029; H 2.742 -0.723 3.270; H 4.155 -1.485 2.522"}}, {"species": "H2O", "name": "water", "formula": "H2O", "smiles": "O", "spin": "singlet"}, {"species": "Mn(OH)(iPr-amd)", "name": "(N,N'-diisopropylacetamidinato)(hydroxo)manganese", "formula": "C8H18MnN2O", "spin": "sextet", "⟨S²⟩_in_ωB97M-V": 8.757, "spins_tried": ["doublet", "quartet", "sextet"], "starts_relaxed": {"by the learned potential": 46, "by DFT, until clearly higher": 7}, "in_PBE0-D3(BJ)": {"bonds_to_the_centre": [{"ligand": "OH", "count": 1, "distances_Å": {"Mn–O": 1.85}, "bond_order": 0.6, "relaxed_force_constant_N_per_m": 283, "ligand's_intrinsic_charge_e": -0.68}, {"ligand": "iPr-amd", "count": 1, "binds": "by 2 of its 2 possible donor atoms", "distances_Å": {"Mn–N": [2.076, 2.103]}, "sum_of_those_bonds'_orders": 0.66, "ligand's_intrinsic_charge_e": -0.62}], "angles_degrees": {"N–Mn–N": [64], "N–Mn–O": [139, 157]}, "centre's_charge_e": {"intrinsic": 1.3, "Bader": 1.39}, "centre's_intrinsic_spin_population": 4.79, "dipole_moment_D": 3.76, "highest_filled_level_eV": -5.8, "orbital_gap_eV": 4.84, "zero_point_energy_kJ_per_mol": 673.0, "entropy_at_298_K_J_per_mol_K": 556, "strongest_harmonic_infrared_bands_[cm⁻¹,km/mol]": [[551, 167], [646, 116], [1460, 117], [1528, 160], [1564, 605]], "atoms_Å": "Mn 0.000 0.000 0.000; O 0.714 0.479 1.638; H 0.266 0.419 2.478; C 2.443 -1.176 -3.163; C 1.688 0.127 -2.927; C 2.610 1.189 -2.354; N 0.582 -0.062 -2.020; C -0.596 -0.559 -2.364; C -0.982 -0.925 -3.765; N -1.419 -0.720 -1.333; C -2.784 -1.169 -1.466; C -3.158 -1.991 -0.244; C -3.737 0.009 -1.635; H 1.791 -1.938 -3.594; H 3.287 -1.026 -3.840; H 2.827 -1.560 -2.215; H 1.326 0.495 -3.897; H 2.076 2.130 -2.214; H 2.994 0.872 -1.381; H 3.461 1.368 -3.014; H -1.094 -2.008 -3.847; H -1.942 -0.479 -4.029; H -0.237 -0.604 -4.488; H -2.882 -1.818 -2.345; H -3.068 -1.383 0.660; H -4.187 -2.349 -0.309; H -2.496 -2.853 -0.139; H -4.771 -0.329 -1.741; H -3.678 0.664 -0.762; H -3.479 0.603 -2.514"}}, {"species": "HiPr-amd", "name": "N,N'-diisopropylacetamidine", "formula": "C8H18N2", "smiles": "CC(=NC(C)C)NC(C)C", "spin": "singlet"}], "run_times": ["search over shapes, conformers and spins, with the learned potential OrbMol-v2, 4 runs (3 to 55 atoms): 13 to 939 s each on 4 vCPUs (AMD EPYC).", "PBE0-D3(BJ) relaxations and vibrations, in the DFT code (55 atoms): 2,834 s on 32 vCPUs (AMD EPYC).", "single points in four functionals, with PBE0's charges and bond orders, in the DFT code (55 atoms): 368 s on 32 vCPUs (AMD EPYC).", "PBE0-D3(BJ) relaxations and vibrations, in the DFT code (3 atoms): 7 s on 4 vCPUs (AMD EPYC).", "single points in four functionals, with PBE0's charges and bond orders, in the DFT code (3 atoms): 13 s on 4 vCPUs (AMD EPYC).", "PBE0-D3(BJ) relaxations and vibrations, in the DFT code, 2 runs (28 to 30 atoms): 95 to 2,752 s each on 16 vCPUs (AMD EPYC).", "single points in four functionals, with PBE0's charges and bond orders, in the DFT code, 2 runs (28 to 30 atoms): 60 to 151 s each on 16 vCPUs (AMD EPYC).", "search for the saddle point, with the learned potential OrbMol-v2 (58 atoms): 5,927 s on 4 vCPUs (AMD EPYC)."]}